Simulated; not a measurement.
{"formula": "K2Pb3Br8", "space_group": "C2/m", "property": "orbital make-up of the electronic states", "method": {"name": "r²SCAN+rVV10, with Löwdin's projections of the states", "program": "our DFT code", "known_error": "In our tests on 61 crystals, our DFT code and VASP agreed within 0.05 eV on a centre and 1 point on a share nine times in ten, but another choice of orbitals often changes a share by 10 to 60% of itself, and typically moves a centre by 0.1 eV, or by 0.3 for an early metal's d and 0.7 for a metal's p."}, "notes": ["Our DFT code projects the states on free atoms' orbitals, made orthogonal by Löwdin's method, and our own script averages over energy, so counts and shares are approximate.", "A shell's centre is the mean energy of the middle 80% of its filled states, over all its element's atoms, and its marks are the means around their 10% and 90% points. Its count includes its share of the bonds, so a formally empty shell has one too.", "Energies are from the valence-band top, and states are counted down to −17 eV. A shell may have gaps between its marks, so its centre is a mean and needn't be a level. Weight in a distant band can pull a mark far out, and the centre too.", "The shares of the highest filled and the lowest empty state are means over any states that are degenerate with them. Those within 0.3 eV can differ, since a flatter band nearby can outweigh that state.", "The rest of the states lies in shells that aren't named, such as most elements' outer s, or in no orbital, as between the atoms. Most metals' empty p shells aren't projected on, so their neighbours' counts and shares take in part of that weight.", "These states are calculated without spin–orbit coupling, which would split Br 4p and Pb 6p.", "The remaining notes are on the crystal's structure and ground state.", "Without spin–orbit coupling, the gap in r²SCAN+rVV10 of a halide of Tl or Pb is typically about 10% too narrow.", "With spin–orbit coupling a gap in r²SCAN+rVV10 is usually too narrow, so it needn't be nearer the real one than the gap without."], "values": {"filled_shells": {"K 3p": {"electrons_per_atom": 6.0, "centre_eV": -12.23, "lower_mark_eV": -12.3, "upper_mark_eV": -12.2}, "Pb 6s": {"electrons_per_atom": 2.0, "centre_eV": -6.21, "lower_mark_eV": -7.4, "upper_mark_eV": -0.2}, "Pb 6p": {"electrons_per_atom": 1.4, "centre_eV": null, "lower_mark_eV": null, "upper_mark_eV": -1.7}, "Br 4p": {"electrons_per_atom": 5.5, "centre_eV": -1.45, "lower_mark_eV": -2.7, "upper_mark_eV": -0.5}}, "shares_within_0.3_eV_of_the_valence_band_top_percent": {"Br 4p": 81, "Pb 6s": 17, "the rest": 1}, "shares_within_0.3_eV_of_the_conduction_band_bottom_percent": {"Pb 6p": 74, "Br 4p": 8, "the rest": 17}, "shares_of_the_highest_filled_state_percent": {"Br 4p": 82, "Pb 6s": 17, "the rest": 1}, "shares_of_the_lowest_empty_state_percent": {"Pb 6p": 73, "Br 4p": 5, "the rest": 22}}, "structure": {"cell": {"a": 16.029, "b": 8.781, "c": 7.53, "beta": 108.56}, "sites": [["K", "4i", 0.2636, 0, 0.8378], ["Pb", "2a", 0, 0, 0], ["Pb", "4h", 0, 0.2603, 0.5], ["Br", "4i", 0.1145, 0, 0.4097], ["Br", "4i", 0.3818, 0, 0.557], ["Br", "8j", 0.115, 0.2363, 0.904]], "relaxed_in": "r²SCAN+rVV10", "starting_structure": "a calculated one from the Open Quantum Materials Database"}, "ground_state": {"method": "r²SCAN+rVV10", "program": "our DFT code", "energy_above_hull_meV_per_atom": 51, "magnetic_order": "none"}, "notes_on_the_results": {"notes": ["Part of Pb 6p lies far down, among the s bands, which pull its lower mark down to −13.7 eV, and can pull its centre too, which comes out at −3.54 eV, so neither is given as a value.", "The highest energy at which K 3p holds most of the states is −12.14 eV, and the next band begins 5.05 eV above that."]}, "run_times": {"this_property": ["Our DFT code, r²SCAN+rVV10 single point with density of states (13 atoms, 4×4×4 k-mesh, 8×8×8 k-mesh for the density of states): 29 s on 16 vCPUs (AMD EPYC)."]}}